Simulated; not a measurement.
{"fragment": "CH3CHO", "formula": "C2H4O", "face": "RuAl(110)", "about": "Part of a network of reactions for the thermal atomic layer deposition of RuAl on itself. The slab was cut from the crystal at rev-vdW-DF2's lattice (a = 2.993 Å), and is 6.3 Å thick, with its lowest 50% of atoms held and Al and Ru outermost. In rev-vdW-DF2 its surface energy is 42% above that of the lowest face that was tried, (100), at chemical potentials midway between those of the film's equilibria with its two neighbouring solids. In rev-vdW-DF2's tests of this slab with Cl, CO and an adatom, a finer k-mesh than the energies' moved an energy of adsorption by up to 0.007 eV (0.4%), a wider cell (where the site was the same) by 0.01 eV (0.6%), and more held layers by 0.05 eV (2.7%), where the percentages are of those energies' mean size. The clean slab has no moment in rev-vdW-DF2, but r²SCAN+rVV10 has a magnetic state that is 1 meV an atom lower, which isn't used.", "method": "Plane-wave PAW DFT. rev-vdW-DF2 made the structures and vibrations, from starts that learned potentials proposed, and r²SCAN+rVV10, optB88-vdW and RPBE are single points on those structures. optB88-vdW is close kin to rev-vdW-DF2, so their agreement shows little, and RPBE has no dispersion, so it binds large fragments too weakly. A star marks what is adsorbed. Each fragment is alone in its cell on a clean face, where a film that grows is crowded and rough. Energies are electronic, with no zero-point energy unless they say so. The slab is Al32Ru32, with its lowest 32 atoms held, in a cell of 1.01 nm² by 22.5 Å, with a dipole correction. Its k-mesh is 2×2 shifted for structures and 3×3 for energies, which are extrapolated from a Gaussian smearing of 0.2 eV. Each energy had a search for lower electronic states. rev-vdW-DF2's also tested for a magnet, and the other methods have spin only where it found one. Free molecules and solids were relaxed in rev-vdW-DF2 too, in cells and meshes of their own, and each method has one cutoff for them and the slab. Atoms count as bonded within 1.22 times the sum of their covalent radii plus 0.1 Å, and hollows of different stacking aren't told apart. Wavenumbers are with the slab held still, so by the reduced mass the stretch of a bond to one of its atoms is too low, by up to about half where that atom is much the lighter.", "search": "The learned potential PET-MAD relaxed 112 starts, which were made by docking it at random sites. It then tried 64 changes to the lowest. Another learned potential relaxed 144 more starts. DFT relaxed 5 of the proposed structures.", "known_errors": ["Against 9 binding energies of H, O and small molecules on Ru, Rh and Ir, derived from measurements, the mean absolute error was 0.33 eV (29% of the mean size) in rev-vdW-DF2, 0.49 (43%) in r²SCAN+rVV10, 0.33 (29%) in optB88-vdW and 0.29 (25%) in RPBE. In rev-vdW-DF2, all of them were too strong. RPBE's error is mostly that of NH₃ and two alkanes, which it binds too weakly or not at all. In rev-vdW-DF2, 7 differences between them of over 0.2 eV (0.61 on average) were 25% off, and 100% had the right sign. So rev-vdW-DF2 missed our pass mark (0.2 eV and 25%, with differences under 50% off and 85% right in sign). Trends between faces are barely tested. No measured case had a halogen, a precursor or a large ligand, or was on Mo or a compound.", "A random 75 early fragments were searched again, about three times as hard and from another seed. In rev-vdW-DF2 that found a state over 0.1 eV lower (3% of a mean formation energy) in 6 of them, by at most 0.8 eV. The larger ones among them had had about 50 to 65 starts on PET-MAD, where later ones have 112."], "first_starts_that_became_something_else_on_PET-MAD": {"CH3CO* + H*": 13}, "adsorption_energy_eV": {"reaction": "CH3CHO(g) → CH3CHO*", "rev-vdW-DF2": -1.54, "r²SCAN+rVV10": -1.81, "optB88-vdW": -1.47, "RPBE": -0.54, "range": "1.27 eV, 95% of their mean size (0.34 eV without RPBE)", "signs": "agree"}, "formation_energy_eV": {"reaction": "2 CH4(g) + H2O(g) → CH3CHO* + 3 H2(g)", "rev-vdW-DF2": 1.0, "r²SCAN+rVV10": 1.06, "optB88-vdW": 1.02, "RPBE": 2.17, "range": "1.17 eV, 89% of their mean size (0.06 eV without RPBE)", "signs": "agree"}, "desorption": {"about": "Whole, by detailed balance with an ideal gas, assuming that every collision sticks with no barrier, on 15 sites a nm². It may react sooner. The adsorbate's atoms vibrate harmonically on a rigid slab, with imaginary modes and those under 50 cm⁻¹ raised to that, which understates the entropy of what is loosely bound.", "°C": [200, 300, 400], "rev-vdW-DF2_zero_point_change_on_adsorbing_eV": -0.02, "free_energy_of_adsorption_at_10_Pa_eV": {"rev-vdW-DF2": [-0.25, 0.03, 0.3], "r²SCAN+rVV10": [-0.51, -0.24, 0.04], "optB88-vdW": [-0.17, 0.1, 0.37], "RPBE": [0.76, 1.03, 1.31]}, "log10_rate_constant_per_s": {"rev-vdW-DF2": [1.5, 4.3, 6.3], "r²SCAN+rVV10": [-1.4, 2.0, 4.3], "optB88-vdW": [2.2, 4.9, 6.8], "RPBE": [12.2, 13.1, 13.8], "range": [13.6, 11.1, 9.5], "range_without_RPBE": [3.6, 2.9, 2.5]}}, "in_rev-vdW-DF2": {"bonded": "C to 2 Ru; H to 1 Ru; O to 1 Al and 1 Ru", "bonds_to_the_slab_Å": {"C5–Ru(s)": [2.17, 2.17], "H6–Ru(s)": [1.75], "O7–Al(s)": [1.9], "O7–Ru(s)": [2.25]}, "own_bonds_Å": {"C1–H2": 1.1, "C1–H3": 1.1, "C1–H4": 1.1, "C1–C5": 1.51, "C5–H6": 1.28, "C5–O7": 1.38}, "bader_charge_e": -0.85, "bader_charges_e": {"C1": 0.03, "H2": 0.02, "H3": 0.02, "H4": 0.03, "C5": 0.29, "H6": -0.02, "O7": -1.21}, "work_function_eV": {"clean": 4.91, "with_it": 4.58}, "d_band_centre_of_the_bonded_atoms_when_clean_eV": -0.83, "largest_move_of_a_slab_atom_Å": 0.19, "wavenumbers_cm-1": "98 149 201 224 255 311 402 523 840 897 972 1041 1088 1253 1343 1412 1418 1703 2922 2991 3036", "poses_and_their_eV_above_it_on_the_structures_mesh": [["C to 2 Ru; H to 1 Ru; O to 1 Al and 1 Ru", 0.0], ["C to 1 Ru; O to 2 Al and 1 Ru", 0.15], ["C to 1 Ru; O to 1 Al and 2 Ru", 0.18], ["C to 1 Ru; O to 1 Al and 2 Ru", 0.21], ["C to 1 Ru; H to 1 Ru; C to 1 Al and 1 Ru; O to 1 Al and 1 Ru", 0.34]], "structure_Å": "C1 0.00 0.00 2.96; H2 -0.53 0.96 2.95; H3 0.69 -0.02 3.82; H4 -0.73 -0.82 3.08; C5 0.79 -0.20 1.68; H6 1.69 0.71 1.72; O7 1.38 -1.44 1.61; Ru(s) -0.27 -1.21 0.09; Ru(s) 1.34 1.12 0.05; Al(s) 2.46 -1.44 0.04"}, "run_times": ["a search for a fragment's poses with the learned potential PET-MAD (71 atoms): 497 s on 16 vCPUs (Intel Xeon).", "relaxations with a learned potential, and not DFT (71 atoms): 18 s on one shared H100.", "rev-vdW-DF2 relaxation of a slab, 6 runs (64 to 71 atoms): 22 to 300 s each on 16 vCPUs (AMD EPYC, Intel Xeon).", "rev-vdW-DF2 single point on a slab, with a search for lower electronic states, 3 runs (64 to 71 atoms): 40 to 566 s each on 16 vCPUs (AMD EPYC, Intel Xeon).", "r²SCAN+rVV10 single point on a slab, with a search for lower electronic states, 2 runs (64 to 71 atoms): 60 to 86 s each on 16 vCPUs (AMD EPYC).", "optB88-vdW single point on a slab, with a search for lower electronic states, 2 runs (64 to 71 atoms): 35 to 61 s each on 16 vCPUs (AMD EPYC, Intel Xeon).", "RPBE single point on a slab, with a search for lower electronic states, 2 runs (64 to 71 atoms): 22 to 30 s each on 16 vCPUs (AMD EPYC, Intel Xeon).", "rev-vdW-DF2 force constants of an adsorbate by finite differences in the DFT code, 2 runs (71 atoms): 252 to 533 s each on 16 vCPUs (AMD EPYC, Intel Xeon)."]}